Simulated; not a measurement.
{"formula": "CeHf3O8", "space_group": "P1", "property": "core-level shift in X-ray photoemission", "of": {"line": "Ce 3d", "reference": "α-cerium, in space group 225"}, "method": {"name": "r²SCAN without spin–orbit coupling, with a core electron taken out of one atom in a supercell of 48 atoms, and the valence electrons relaxed (ΔSCF). Our own script subtracts the reference crystal's result", "program": "VASP 6.6.1, with our DFT code and pydefect 0.10.1 for a charged supercell's images", "known_error": "We have set no line of Ce against a measurement, and it may miss by more than other elements' did. In our tests on 16 lines of oxides with a gap, 11 shifts were 0.4 to 1.5 eV above the measured ones, by 1.1 on average, and the others, which were Ti's and those of the narrow-gap Bi₂O₂Se, were up to 0.8 below them."}, "notes": ["The hole leaves the supercell charged. The screening part includes a correction of +0.47 eV for its periodic images, with the electrons' permittivity of 5.2 to 5.5 that our DFT code gives in r²SCAN.", "Counted from the valence band's top, as the known error's measurements of such crystals are too, a shift tells as much of that top as of the atom's charge. Counted from the Fermi level, as most spectra are, the line would lie higher by up to that top's real distance from the conduction band. The top is r²SCAN's, whose error differs between kinds of state, so a small shift between two crystals with unlike tops may be the functional's.", "The f states of Ce are treated as ordinary bands, without spin–orbit coupling or a correction for their correlation. If they lie at the valence band's top, the energy, which is counted from there, is less sure than usual.", "A real line of Ce is often split, since a hole can change the filling of the f shell or couple to it, and this gives only one energy for it. The shell needn't screen the hole here as it does in the reference, which can itself shift the line by 1 eV or more. In our tests, a second code's shift was 0.7 eV lower than VASP's for La in LaN, and 1.2 for Ce in CeO₂.", "A positive shift is a higher binding energy than the reference's. The initial-state part is from the level's depth in the ground state, and the screening part is positive where the hole is screened less well than in the reference. Satellites, vibrations and surfaces are left out.", "The level's depth is from the crystal's own cell, and the screening part from two runs of the supercell with the same settings, with the hole and without. There the hole's atom is a species of its own, and the others may have softer PAW files.", "The reference was calculated at its structure as relaxed in r²SCAN.", "The remaining notes are on the crystal's structure and ground state.", "The gap in r²SCAN is typically 20 to 30% too narrow, by our tests.", "With spin–orbit coupling a gap in r²SCAN is usually too narrow, so it needn't be nearer the real one than the gap without."], "values": {"binding_energy_shift_eV": 2.36, "initial_state_part_eV": 0.26, "screening_part_eV": 2.11, "counted_from": "the valence band's top", "reference_counted_from": "the Fermi level"}, "structure": {"cell": {"a": 5.154, "b": 5.175, "c": 5.311, "alpha": 91.42, "beta": 90.39, "gamma": 91.58}, "sites": [["Ce", "1a", 0, 0, 0], ["Hf", "1a", 0.0246, 0.5139, 0.4563], ["Hf", "1a", 0.4815, 0.5132, 0.9538], ["Hf", "1a", 0.4838, 0.0194, 0.513], ["O", "1a", 0.2192, 0.2694, 0.705], ["O", "1a", 0.244, 0.7559, 0.74], ["O", "1a", 0.2951, 0.7592, 0.2535], ["O", "1a", 0.2996, 0.2706, 0.2233], ["O", "1a", 0.6626, 0.1782, 0.8456], ["O", "1a", 0.7218, 0.6904, 0.6495], ["O", "1a", 0.8116, 0.6293, 0.1434], ["O", "1a", 0.8166, 0.1615, 0.365]], "relaxed_in": "r²SCAN", "starting_structure": "an ordered model of a disordered alloy, made by putting other elements into a structure from the Materials Project or the Crystallography Open Database and relaxing it with the learned potential PET-OMat"}, "ground_state": {"method": "r²SCAN", "program": "our DFT code", "energy_above_hull_meV_per_atom": 56, "magnetic_order": "none"}, "notes_on_the_results": {"notes": ["Only the shift is given, since we have no measured line of the reference to set a scale."]}, "run_times": {"this_property": ["Our DFT code, r²SCAN DFPT permittivity and Born charges with their ground state (12 atoms, 128 k-points, 128-point k-mesh for the field's response in a reduced basis): 2.4 min on 16 vCPUs (AMD EPYC).", "pydefect, image-charge correction: 2 s on 4 vCPUs (Intel Xeon).", "Its runs, timed or not, include those on its reference."]}}